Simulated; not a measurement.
{"formula": "La2Pt3Al4Si2", "space_group": "Cmmm", "property": "plasma frequency and Fermi velocity", "method": {"name": "r²SCAN", "program": "The DFT code and BoltzTraP2 26.3.1", "known_error": "In our tests on 28 metals, its plasma frequencies missed the measured ones by 13% in the median and were mostly too high, most of all in the magnets Fe and FeSn, at 1.7 and 2.6 times the measured."}, "notes": ["BoltzTraP2 interpolated the bands from 3184 irreducible k-points. The sums over the Fermi surface are at 300 K, without spin–orbit coupling. The plasma frequency is Drude's, unscreened. All electrons are taken to have one mean free path λ, which isn't calculated. Correlations that make electrons heavier are left out."], "structure": {"cell": {"a": 4.18, "b": 23.97, "c": 4.28}, "sites": [["La", "4i", 0, 0.1744, 0], ["Pt", "2a", 0, 0, 0], ["Pt", "4j", 0, 0.3785, 0.5], ["Al", "4i", 0, 0.4395, 0], ["Al", "4j", 0, 0.0594, 0.5], ["Si", "4j", 0, 0.277, 0.5]], "relaxed_in": "r²SCAN", "starting_structure": "a calculated one, made by putting other elements into a structure from the Materials Project or the Crystallography Open Database and relaxing it with the learned potential PET-OMat"}, "values": {"plasma_frequency_eV": 4.58, "rms_fermi_velocity_1e5_m_per_s": 6.07, "resistivity_times_mean_free_path_1e-16_ohm_m2": 14.8, "lowest_plasma_frequency_eV": 3.02, "highest_plasma_frequency_eV": 5.33, "resistivity_times_mean_free_path_along_best_axis_1e-16_ohm_m2": 10.8, "resistivity_times_mean_free_path_along_worst_axis_1e-16_ohm_m2": 31.6}, "ground_state": {"method": "r²SCAN", "program": "dft", "energy_above_hull_meV_per_atom": 18, "magnetic_order": "none"}, "notes_on_the_results": {"notes": ["The plasma frequency is 5.33 eV along a, 5.03 along c and 3.02 along b, with a root mean square of 4.58. On their own k-mesh, these sums have 0.42 states per eV and atom at the Fermi level.", "The resistivity times λ is 10.8 × 10⁻¹⁶ Ω m² along a, 12.8 along c and 31.6 along b, with a harmonic mean of 14.8."]}, "run_times": {"this_property": ["r²SCAN single point with band energies, 9 runs (11 atoms, 200 k-points): from 9 s (bands at 85 k-points) to 30 s (bands at 1,152 k-points) on 16 vCPUs (AMD EPYC), summing to 3.2 min.", "BoltzTraP2, band interpolation and Boltzmann transport, 3 runs (11 atoms, 7 bands): from 4 s (85 irreducible k-points) to 9 s (1,152 irreducible k-points) on 4 vCPUs (Intel Xeon), summing to 19 s.", "BoltzTraP2, band interpolation and Boltzmann transport (11 atoms, 7 bands, 3,184 irreducible k-points): 47 s on 32 vCPUs (AMD EPYC).", "Together these used 77 vCPU-minutes."]}}